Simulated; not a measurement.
{"formula": "Cs2LiCr3F12", "space_group": "R-3m", "property": "magnetic ground state among collinear orders", "method": {"name": "r²SCAN+U (U = 1 eV on Cr)", "program": "dft", "known_error": "On oxides and halides with a U in our tests, it told rightly whether a magnet has a net moment or is an antiferromagnet in 158 of 184, missed measured ordered moments by 0.3 μB on average, and gave an order to 10 of 11 that really have none. Its competing phases and elements may have used any of our builds. Put on one zero, their energies agreed within 0.13 meV per atom in nine of ten, but about one magnetic run in fifty ended in another state."}, "notes": ["The moments are spins alone, and a site's is that within a sphere whose radius is about 0.4 of its atom's shortest bond.", "In our tests on five chlorides and bromides, the gap in r²SCAN with a U was up to 1.5 eV too narrow. We have tested no fluoride, whose gap may be several eV too narrow."], "caution": "Some of these results are doubtful; see the notes after them.", "values": {"magnetic_order": "ferromagnetic", "kind_of_order_is_decided_in_this_method": false, "net_moment_μB_per_formula_unit": 9.0, "magnetisation_T": 0.39, "site_moments_μB": {"Cr": 2.37}, "list_of_orders": [{"order": "parallel spins", "energy_meV_per_magnetic_atom": 0}, {"order": "spins opposed in none of the Cr–Cr pairs at 3.62 Å, none at 6.27 Å and all at 6.30 Å", "energy_meV_per_magnetic_atom": 0.1}, {"order": "spins opposed in 1/3 of the Cr–Cr pairs at 3.62 Å, 2/3 at 6.27 Å and 1/3 at 6.30 Å", "energy_meV_per_magnetic_atom": 0.4}, {"order": "spins opposed in 2/3 of the Cr–Cr pairs at 3.62 Å, 2/3 at 6.27 Å and 1/3 at 6.30 Å", "energy_meV_per_magnetic_atom": 0.5}]}, "structure": {"cell": {"a": 7.234, "c": 17.83}, "sites": [["Cs", "6c", 0, 0, 0.3691], ["Li", "3a", 0, 0, 0], ["Cr", "9d", 0.5, 0, 0.5], ["F", "18h", 0.129, 0.871, 0.1869], ["F", "18h", 0.1342, 0.8658, 0.9356]], "relaxed_in": "r²SCAN+U (U = 1 eV on Cr)", "starting_structure": "a calculated one from the Materials Project"}, "ground_state": {"method": "r²SCAN+U", "program": "dft", "energy_above_hull_meV_per_atom": 0}, "notes_on_the_results": {"notes": ["By their coarse meshes of k-points, the list's energies can be several meV off.", "The lowest orders that were compared lie within 1 meV per magnetic atom of each other, so in this method the crystal would order only below about 10 K, if at all, unless other pairs of spins couple more strongly.", "The magnetic order is undecided, since the lowest states are too close to rank with confidence. One of them has opposed spins and no net moment, and the values are for another.", "This is the lowest state found from eight collinear starts. The list's distances and energies, per Cr, are from rougher runs with fewer k-points, on the structure relaxed from parallel spins. With the full k-points, and relaxed only where that promised a gain, the best other state lies 0.1 meV per Cr higher. In the rougher runs, an opposed order at +0.6 meV per Cr has a gap in r²SCAN+U that is 0.18 eV wider than parallel spins'. The list leaves out further states, from +0.5 up."]}}